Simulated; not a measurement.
{"series": "Asymmetric high-angle grain boundaries in NiSi (MnP type)", "what_changes": "the misorientation and the plane, drawn at random from those that fit a small cell, and not from a real film's", "about": "These values are gathered from the members' own records, and the series may have further members that aren't given here. A pair of members is compared in the methods that have both. The methods disagree on it if two put it in opposite orders, each by more than any stated margin, and it's otherwise too close to tell if one is within that margin. Signs are counted likewise. A percentage is null where the mean size is within the margin. Agreement between methods doesn't show that they're right.", "quantities": [{"quantity": "the specific resistance at 300 K, in fΩ m²", "methods_and_checks": ["Plane-wave DFT, of one flat boundary in a small repeat, which r²SCAN relaxed from learned potentials' proposals. A resistance is from the Landauer transmission, and leaves out the perfect crystals' ballistic one. We found no usable measurement of the resistance of a boundary or fault in such a compound. On elemental metals' clean boundaries this method missed its lab check, as in earlier studies, since real polycrystals resisted up to several times as much. These energies haven't been compared with measurements."], "members": [{"member": "asymmetric 44° boundary (0 1 -3)/(0 2 -1)", "note": "In r²SCAN, PBEsol and LAK: a crystal's potential in the slab strays from its bulk's by over 0.15 eV somewhere, so the slab may be too short.", "r²SCAN": 2.04, "PBEsol": 1.97, "LAK": 2.07}, {"member": "asymmetric 47° boundary (-1 0 1)/(0 0 -1)", "note": "Atoms in the middle between the two boundaries lie up to 0.2 Å from the crystal's sites, so the junction is strained where it meets the perfect crystals, and a longer cell may give other values. In r²SCAN, PBEsol and LAK: a crystal's potential in the slab strays from its bulk's by over 0.15 eV somewhere, so the slab may be too short.", "r²SCAN": 2.36, "PBEsol": 2.28, "LAK": 2.41}, {"member": "asymmetric 56° boundary (1 0 2)/(-4 3 -2)", "note": "Fewer than two of the independent searches ended on a form that r²SCAN puts within 0.03 J/m² of this one, so a lower one may well exist. In r²SCAN and PBEsol: a crystal's potential in the slab strays from its bulk's by over 0.15 eV somewhere, so the slab may be too short.", "r²SCAN": 2.58, "PBEsol": 2.46, "LAK": 2.67}, {"member": "asymmetric 59° boundary (-3 1 7)/(0 0 -1)", "note": "Fewer than two of the independent searches ended on a form that r²SCAN puts within 0.03 J/m² of this one, so a lower one may well exist. In PBEsol: a crystal's potential in the slab strays from its bulk's by over 0.15 eV somewhere, so the slab may be too short.", "r²SCAN": 2.87, "PBEsol": 2.78, "LAK": 2.93}, {"member": "asymmetric 64° boundary (-1 -3 5)/(-2 0 1)", "r²SCAN": 2.32, "PBEsol": 2.23, "LAK": 2.4}, {"member": "asymmetric 66° boundary (3 -2 5)/(-4 -1 5)", "note": "Fewer than two of the independent searches ended on a form that r²SCAN puts within 0.03 J/m² of this one, so a lower one may well exist. Atoms in the middle between the two boundaries lie up to 0.2 Å from the crystal's sites, so the junction is strained where it meets the perfect crystals, and a longer cell may give other values. In r²SCAN and PBEsol: a crystal's potential in the slab strays from its bulk's by over 0.15 eV somewhere, so the slab may be too short.", "r²SCAN": 1.91, "PBEsol": 1.81, "LAK": 1.99}, {"member": "asymmetric 77° boundary (1 0 0)/(3 -2 6)", "note": "In r²SCAN another form, within 0.05 J/m² of this one, resists 17% less. In r²SCAN, PBEsol and LAK: a crystal's potential in the slab strays from its bulk's by over 0.15 eV somewhere, so the slab may be too short.", "r²SCAN": 2.34, "PBEsol": 2.25, "LAK": 2.41}, {"member": "asymmetric 78° boundary (5 1 3)/(-5 2 1)", "note": "In PBEsol: a crystal's potential in the slab strays from its bulk's by over 0.15 eV somewhere, so the slab may be too short.", "r²SCAN": 1.58, "PBEsol": 1.5, "LAK": 1.66}, {"member": "asymmetric 80° boundary (1 0 1)/(1 -1 0)", "note": "In r²SCAN, PBEsol and LAK: a crystal's potential in the slab strays from its bulk's by over 0.15 eV somewhere, so the slab may be too short.", "r²SCAN": 2.11, "PBEsol": 2.04, "LAK": 2.18}, {"member": "asymmetric 90° boundary (1 0 0)/(0 1 0)", "note": "In LAK: a crystal's potential in the slab strays from its bulk's by over 0.15 eV somewhere, so the slab may be too short.", "r²SCAN": 1.95, "PBEsol": 1.86, "LAK": 2.03}, {"member": "asymmetric 96° boundary (3 -2 5)/(-4 1 -5)", "note": "Fewer than two of the independent searches ended on a form that r²SCAN puts within 0.03 J/m² of this one, so a lower one may well exist. In r²SCAN and PBEsol: a crystal's potential in the slab strays from its bulk's by over 0.15 eV somewhere, so the slab may be too short.", "r²SCAN": 2.1, "PBEsol": 2.03, "LAK": 2.17}, {"member": "asymmetric 104° boundary (2 -3 5)/(-1 0 -1)", "note": "Atoms in the middle between the two boundaries lie up to 0.2 Å from the crystal's sites, so the junction is strained where it meets the perfect crystals, and a longer cell may give other values. In r²SCAN, PBEsol and LAK: a crystal's potential in the slab strays from its bulk's by over 0.15 eV somewhere, so the slab may be too short.", "r²SCAN": 1.94, "PBEsol": 1.85, "LAK": 2.01}, {"member": "asymmetric 111° boundary (1 0 1)/(-5 -3 1)", "note": "In r²SCAN, PBEsol and LAK: a crystal's potential in the slab strays from its bulk's by over 0.15 eV somewhere, so the slab may be too short.", "r²SCAN": 1.72, "PBEsol": 1.65, "LAK": 1.78}, {"member": "asymmetric 113° boundary (-1 0 2)/(0 2 -1)", "r²SCAN": 2.16, "PBEsol": 2.09, "LAK": 2.21}], "agreement": {"margin": 0.09, "all methods": {"on_each_member's_sign": {"agree": 14, "disagree": 0}, "on_each_pair's_order": {"agree": 77, "disagree": 0, "too_close_to_tell": 14}}, "PBEsol against r²SCAN": {"on_each_member's_sign": {"agree": 14, "disagree": 0}, "on_each_pair's_order": {"agree": 79, "disagree": 0, "too_close_to_tell": 12}, "mean_difference": -0.0843, "mean_absolute_difference_as_percent_of_the_mean_size": 3.9, "mean_absolute_difference_in_changes_between_members_as_percent_of_their_mean_size": 4.1}, "LAK against r²SCAN": {"on_each_member's_sign": {"agree": 14, "disagree": 0}, "on_each_pair's_order": {"agree": 77, "disagree": 0, "too_close_to_tell": 14}, "mean_difference": 0.0671, "mean_absolute_difference_as_percent_of_the_mean_size": 3.1, "mean_absolute_difference_in_changes_between_members_as_percent_of_their_mean_size": 4.6}}}, {"quantity": "the energy, in J/m²", "methods_and_checks": ["Plane-wave DFT, of one flat boundary in a small repeat, which r²SCAN relaxed from learned potentials' proposals. A resistance is from the Landauer transmission, and leaves out the perfect crystals' ballistic one. We found no usable measurement of the resistance of a boundary or fault in such a compound. On elemental metals' clean boundaries this method missed its lab check, as in earlier studies, since real polycrystals resisted up to several times as much. These energies haven't been compared with measurements."], "members": [{"member": "asymmetric 44° boundary (0 1 -3)/(0 2 -1)", "note": "In r²SCAN, PBEsol and LAK: a crystal's potential in the slab strays from its bulk's by over 0.15 eV somewhere, so the slab may be too short.", "r²SCAN": 0.96, "PBEsol": 0.95, "RPBE": 0.81}, {"member": "asymmetric 47° boundary (-1 0 1)/(0 0 -1)", "note": "Atoms in the middle between the two boundaries lie up to 0.2 Å from the crystal's sites, so the junction is strained where it meets the perfect crystals, and a longer cell may give other values. In r²SCAN, PBEsol and LAK: a crystal's potential in the slab strays from its bulk's by over 0.15 eV somewhere, so the slab may be too short.", "r²SCAN": 0.76, "PBEsol": 0.76, "RPBE": 0.68}, {"member": "asymmetric 56° boundary (1 0 2)/(-4 3 -2)", "note": "Fewer than two of the independent searches ended on a form that r²SCAN puts within 0.03 J/m² of this one, so a lower one may well exist. In r²SCAN and PBEsol: a crystal's potential in the slab strays from its bulk's by over 0.15 eV somewhere, so the slab may be too short.", "r²SCAN": 1.15, "PBEsol": 1.13, "RPBE": 1.01}, {"member": "asymmetric 59° boundary (-3 1 7)/(0 0 -1)", "note": "Fewer than two of the independent searches ended on a form that r²SCAN puts within 0.03 J/m² of this one, so a lower one may well exist. In PBEsol: a crystal's potential in the slab strays from its bulk's by over 0.15 eV somewhere, so the slab may be too short.", "r²SCAN": 1.2, "PBEsol": 1.19, "RPBE": 1.07}, {"member": "asymmetric 64° boundary (-1 -3 5)/(-2 0 1)", "r²SCAN": 1.19, "PBEsol": 1.19, "RPBE": 1.05}, {"member": "asymmetric 66° boundary (3 -2 5)/(-4 -1 5)", "note": "Fewer than two of the independent searches ended on a form that r²SCAN puts within 0.03 J/m² of this one, so a lower one may well exist. Atoms in the middle between the two boundaries lie up to 0.2 Å from the crystal's sites, so the junction is strained where it meets the perfect crystals, and a longer cell may give other values. In r²SCAN and PBEsol: a crystal's potential in the slab strays from its bulk's by over 0.15 eV somewhere, so the slab may be too short.", "r²SCAN": 1.07, "PBEsol": 1.1, "RPBE": 0.95}, {"member": "asymmetric 77° boundary (1 0 0)/(3 -2 6)", "note": "In r²SCAN another form, within 0.05 J/m² of this one, resists 17% less. In r²SCAN, PBEsol and LAK: a crystal's potential in the slab strays from its bulk's by over 0.15 eV somewhere, so the slab may be too short.", "r²SCAN": 1.21, "PBEsol": 1.21, "RPBE": 1.06}, {"member": "asymmetric 78° boundary (5 1 3)/(-5 2 1)", "note": "In PBEsol: a crystal's potential in the slab strays from its bulk's by over 0.15 eV somewhere, so the slab may be too short.", "r²SCAN": 0.98, "PBEsol": 1.0, "RPBE": 0.87}, {"member": "asymmetric 80° boundary (1 0 1)/(1 -1 0)", "note": "In r²SCAN, PBEsol and LAK: a crystal's potential in the slab strays from its bulk's by over 0.15 eV somewhere, so the slab may be too short.", "r²SCAN": 1.11, "PBEsol": 1.14, "RPBE": 0.98}, {"member": "asymmetric 90° boundary (1 0 0)/(0 1 0)", "note": "In LAK: a crystal's potential in the slab strays from its bulk's by over 0.15 eV somewhere, so the slab may be too short.", "r²SCAN": 1.07, "PBEsol": 1.05, "RPBE": 0.95}, {"member": "asymmetric 96° boundary (3 -2 5)/(-4 1 -5)", "note": "Fewer than two of the independent searches ended on a form that r²SCAN puts within 0.03 J/m² of this one, so a lower one may well exist. In r²SCAN and PBEsol: a crystal's potential in the slab strays from its bulk's by over 0.15 eV somewhere, so the slab may be too short.", "r²SCAN": 1.08, "PBEsol": 1.06, "RPBE": 0.94}, {"member": "asymmetric 104° boundary (2 -3 5)/(-1 0 -1)", "note": "Atoms in the middle between the two boundaries lie up to 0.2 Å from the crystal's sites, so the junction is strained where it meets the perfect crystals, and a longer cell may give other values. In r²SCAN, PBEsol and LAK: a crystal's potential in the slab strays from its bulk's by over 0.15 eV somewhere, so the slab may be too short.", "r²SCAN": 0.93, "PBEsol": 0.95, "RPBE": 0.83}, {"member": "asymmetric 111° boundary (1 0 1)/(-5 -3 1)", "note": "In r²SCAN, PBEsol and LAK: a crystal's potential in the slab strays from its bulk's by over 0.15 eV somewhere, so the slab may be too short.", "r²SCAN": 1.12, "PBEsol": 1.09, "RPBE": 0.98}, {"member": "asymmetric 113° boundary (-1 0 2)/(0 2 -1)", "r²SCAN": 1.21, "PBEsol": 1.24, "RPBE": 1.06}], "agreement": {"margin": 0.03, "all methods": {"on_each_member's_sign": {"agree": 14, "disagree": 0}, "on_each_pair's_order": {"agree": 70, "disagree": 0, "too_close_to_tell": 21}}, "PBEsol against r²SCAN": {"on_each_member's_sign": {"agree": 14, "disagree": 0}, "on_each_pair's_order": {"agree": 73, "disagree": 0, "too_close_to_tell": 18}, "mean_difference": 0.00143, "mean_absolute_difference_as_percent_of_the_mean_size": 1.6, "mean_absolute_difference_in_changes_between_members_as_percent_of_their_mean_size": 17.0}, "RPBE against r²SCAN": {"on_each_member's_sign": {"agree": 14, "disagree": 0}, "on_each_pair's_order": {"agree": 72, "disagree": 0, "too_close_to_tell": 19}, "mean_difference": -0.129, "mean_absolute_difference_as_percent_of_the_mean_size": 12.0, "mean_absolute_difference_in_changes_between_members_as_percent_of_their_mean_size": 16.0}}}]}